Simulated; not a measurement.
{"formula": "Sc6CoBi2", "space_group": "P-62m", "property": "magnetic moments under pressure", "method": {"name": "r²SCAN, from cells of slightly less and more volume with the shape and atoms relaxed, at 0 K", "program": "dft", "known_error": "In our tests of r²SCAN on three strongly magnetic metals, the net moment's fall with pressure was within 12% of the measured one in two of them, but three times too small in YFe₂, and in 29 crystals whose d ln m/d ln V was 1 or more, another meta-GGA found no magnetic order in half, and typically differed by a factor of two in the rest."}, "notes": ["The values leave out spin–orbit coupling.", "The remaining notes are on the crystal's structure and ground state.", "r²SCAN puts the magnetic metals Cr, Fe and Co too low in energy beside many of their compounds, so one that has been made can seem unstable, most of all where that element is among its competing phases.", "r²SCAN can give a metal moments that are too large, or that the real one lacks, and can choose the wrong order."], "values": {"log_moment_slope_with_log_volume": 0.73, "hydrostatic_bulk_modulus_GPa": 71.9}, "structure": {"cell": {"a": 7.773, "c": 3.924}, "sites": [["Sc", "3f", 0.3861, 0, 0], ["Sc", "3g", 0.7692, 0, 0.5], ["Co", "1a", 0, 0, 0], ["Bi", "2d", "1/3", "2/3", 0.5]], "relaxed_in": "r²SCAN", "starting_structure": "a calculated one, made by putting other elements into a structure from the Materials Project or the Crystallography Open Database and relaxing it with the learned potential PET-OMat"}, "ground_state": {"method": "r²SCAN", "program": "dft", "energy_above_hull_meV_per_atom": 8, "magnetic_order": "ferromagnetic"}, "notes_on_the_results": {"notes": ["With 2% less and more volume (steps of 0.02 in ln V), and the shape and atoms relaxed, in the same magnetic order, the pressure changes by +1.50 and −1.38 GPa, which is a bulk modulus of 71.9 GPa. Each 1% of volume changes a by 0.29% and c by 0.41%.", "The integral of the spin density's size, which is 0.45 μB per atom, changes by −1.44% when squeezed and by +1.46% when stretched, so d ln m/d ln V is 0.73. The net moment changes by −0.025 and +0.024 μB per formula unit."]}, "run_times": {"this_property": ["r²SCAN relaxation in a fixed cell, 5 runs (9 atoms, 637 k-points, spin-polarised): from 35 s (2 steps) to 56 s (3 steps) on 16 vCPUs, summing to 3.6 min."]}}